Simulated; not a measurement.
{"formula": "C16H20FeN14S2", "space_group": "P-1", "property": "Seebeck coefficient against doping and temperature", "of": {"carriers": "holes"}, "method": {"name": "Boltzmann equation at a constant relaxation time, on HSE06's bands with spin–orbit coupling, as our own script fitted them to its levels and r²SCAN's", "program": "The DFT code and BoltzTraP2 26.3.1", "known_error": "In our only tests with gaps over 1 eV in r²SCAN, on three oxides and TiCoSb, whose gaps reach 2.2 eV, it fell short of all 14 measured coefficients, typically by a third. Our checks add no k-points between the lines that a note describes, so a value can occasionally be off by several times what they show, above all where many bands cross near an edge, as in a supercell."}, "notes": ["Each mass is that of one parabolic band with as many holes and the same conductivity or Seebeck coefficient.", "While one sign of carrier conducts, the coefficient depends on how the relaxation time changes with energy, and not on its length. The second set of values has scattering in proportion to the density of states, which in doped crystals missed measurements by more, nearly always falling short, and sometimes had the wrong sign.", "The highest power factor is sought among the dopings of 10¹⁷ to 10²¹ per cm³ that give the coefficient the carriers' own sign, and leave the Fermi level within 0.5 eV of the gap.", "Doping only moves the Fermi level in the static crystal's bands, which is crude at 10²¹ per cm³. Phonon drag and polarons are left out, and whether the crystal can be so doped or so heated isn't calculated.", "The remaining notes are on the crystal's structure and ground state.", "The gap in r²SCAN+rVV10 is typically 20 to 30% too narrow, by our tests."], "caution": "Some of these results are doubtful; see the notes after them.", "values": {"net_doping_per_cm3": [1e+18, 1e+19, 1e+20, 1e+21], "seebeck_coefficient_microvolt_per_K": {"300 K": [723, 525, 325, 118], "600 K": [757, 559, 360, 156], "900 K": [771, 572, 373, 168]}, "seebeck_coefficient_with_scattering_by_density_of_states_microvolt_per_K": {"300 K": [713, 515, 315, 108], "600 K": [752, 554, 355, 151], "900 K": [769, 570, 372, 167]}, "seebeck_coefficient_by_axis_microvolt_per_K": {"best conducting": {"300 K": [726, 528, 328, 121], "600 K": [760, 562, 363, 159], "900 K": [771, 573, 374, 168]}, "second": {"300 K": [709, 510, 310, 98], "600 K": [739, 541, 341, 134], "900 K": [759, 561, 362, 157]}, "third": {"300 K": [742, 543, 344, 135], "600 K": [770, 572, 373, 169], "900 K": [801, 603, 404, 204]}}, "conductivity_over_relaxation_time_1e18_per_ohm_m_s": {"300 K": [0.00019, 0.0019, 0.018, 0.14], "600 K": [9.7e-05, 0.00096, 0.0095, 0.081], "900 K": [6.6e-05, 0.00066, 0.0065, 0.057]}, "conductivity_over_relaxation_time_by_axis_1e18_per_ohm_m_s": {"best conducting": {"300 K": [0.00045, 0.0045, 0.044, 0.34], "600 K": [0.00023, 0.0023, 0.023, 0.2], "900 K": [0.00016, 0.0016, 0.016, 0.14]}, "second": {"300 K": [0.0001, 0.001, 0.0099, 0.072], "600 K": [4.6e-05, 0.00045, 0.0045, 0.036], "900 K": [2.9e-05, 0.00029, 0.0029, 0.024]}, "third": {"300 K": [1.8e-05, 0.00018, 0.0018, 0.015], "600 K": [1e-05, 0.0001, 0.001, 0.009], "900 K": [7.8e-06, 7.8e-05, 0.00077, 0.007]}}, "fermi_level_below_the_valence_band_top_eV": {"300 K": [-0.2, -0.14, -0.08, -0.01], "600 K": [-0.42, -0.3, -0.18, -0.05], "900 K": [-0.65, -0.47, -0.29, -0.1]}, "conductivity_mass_in_electron_masses": {"300 K": [150, 150, 150, 200], "600 K": [290, 290, 300, 350], "900 K": [430, 430, 430, 490]}, "seebeck_mass_in_electron_masses": {"300 K": [5.9, 5.9, 5.8, 4.4], "600 K": [3.9, 3.9, 3.8, 3.2], "900 K": [2.9, 2.8, 2.8, 2.4]}, "highest_power_factor_over_relaxation_time_1e10_W_per_m_K2_s": {"300 K": 0.28, "600 K": 0.21, "900 K": 0.17}, "doping_at_that_power_factor_per_cm3": {"300 K": 4e+20, "600 K": 6e+20, "900 K": 7e+20}, "seebeck_coefficient_at_that_power_factor_microvolt_per_K": {"300 K": 203, "600 K": 201, "900 K": 203}, "gap_of_these_bands_eV": 4.07}, "structure": {"cell": {"a": 7.714, "b": 8.412, "c": 9.504, "alpha": 76.1, "beta": 70.48, "gamma": 63.5}, "sites": [["Fe", "1a", 0, 0, 0], ["C", "2i", 0.1286, 0.31, 0.8893], ["C", "2i", 0.1574, 0.0232, 0.248], ["C", "2i", 0.1744, 0.1722, 0.7118], ["C", "2i", 0.2258, 0.5021, 0.4166], ["C", "2i", 0.3252, 0.6871, 0.8453], ["C", "2i", 0.3519, 0.3393, 0.5037], ["C", "2i", 0.354, 0.5569, 0.2701], ["C", "2i", 0.4479, 0.7889, 0.9538], ["N", "2i", 0.0831, 0.0327, 0.1547], ["N", "2i", 0.0997, 0.1746, 0.86], ["N", "2i", 0.2144, 0.391, 0.7681], ["N", "2i", 0.2426, 0.3013, 0.6563], ["N", "2i", 0.2717, 0.8144, 0.9305], ["N", "2i", 0.3962, 0.3464, 0.1103], ["N", "2i", 0.4774, 0.4095, 0.1786], ["H", "2i", 0.0915, 0.3448, 1.0008], ["H", "2i", 0.1173, 0.4712, 0.391], ["H", "2i", 0.1443, 0.6164, 0.4826], ["H", "2i", 0.1775, 0.0834, 0.6449], ["H", "2i", 0.2289, 0.6605, 0.8025], ["H", "2i", 0.2584, 0.6653, 0.2055], ["H", "2i", 0.4078, 0.2204, 0.4473], ["H", "2i", 0.4568, 0.6017, 0.288], ["H", "2i", 0.4817, 0.3539, 0.5122], ["H", "2i", 0.4587, 0.8694, 0.0206], ["S", "2i", 0.2678, 1.0018, 0.3738]], "relaxed_in": "r²SCAN+rVV10", "starting_structure": "a measured one from the Crystallography Open Database"}, "ground_state": {"method": "r²SCAN+rVV10", "program": "dft", "energy_above_hull_meV_per_atom": 214, "magnetic_order": "none"}, "notes_on_the_results": {"notes": ["The holes are so heavy that they may hop rather than move in bands, which the calculation assumes.", "The bands are r²SCAN's, corrected by a fit to HSE06's own levels at 46 k-points. Near the edges the fit misses a point that is left out of it by about 10 meV, on average.", "The bands have a gap of 4.07 eV, against a gap of 2.70 eV in r²SCAN with spin–orbit coupling.", "Within 0.3 eV of their top, the valence bands have maxima at the zone-boundary point k = (0, 0, 0.5) (one valley) and at the zone-boundary point k = (0.5, 0, 0.5) (one valley, 0.08 eV lower). Here k is in the reciprocal axes of the conventional cell. Valleys with a barrier of under 15 meV between them count as one. Where two bands cross, the interpolation can make the crossing look like a valley.", "The sums count the calculated bands' states within 1.2 eV of the band edges, with BoltzTraP2's limit on the Fermi function's argument (fd._FD_XMAX) set to 60. For the second set, our script finds the mean squared velocity at each energy in bins of 0.005 meV, on up to eight randomly shifted k-meshes.", "BoltzTraP2 interpolated the bands from 322 k-points that symmetry leaves distinct, and misses further points near the edges by about 1 meV. The crystal's lattice planes lie up to 8.9 Å apart, so each k-point near a band edge was put on a line of 16 across the zone, at right angles to those planes. As a check, the sums were repeated with lines of half as many, and with a Fourier series that is smoother from one line to the next, each time with other random shifts. That changes the given tables of Seebeck coefficients and conductivities by 1% or less, with a coefficient's size taken as at least 86 μV/K and at most 500.", "The values without an axis are for grains of all orientations side by side. In so low a symmetry the axes are the conductivity's principal ones, which are found anew at each doping and temperature. It can conduct under 5% as well along the third as it does at best, so the coefficient there is of little use.", "The remaining notes are on the crystal's structure and ground state.", "Its volume ends 9% smaller than in the measured structure from which it began. The calculation leaves out thermal and zero-point expansion.", "An atom of Fe has a shortest bond of 1.91 Å, against 2.11 in the starting structure. So it may have ended in a lower spin state than the real crystal's, and then the structure, moments and gap aren't the real one's."]}, "run_times": {"this_property": ["r²SCAN single point, 2 runs (53 atoms): 8 s (18 k-points) and 22 s (80 k-points) on 16 vCPUs (AMD EPYC).", "r²SCAN single point with band energies, 2 runs (53 atoms, 18 k-points): 21 s (bands at 29 k-points) and 28 s (bands at 94 k-points) on 16 vCPUs (AMD EPYC).", "r²SCAN+SOC single point with band energies, 4 runs (53 atoms, 18 k-points): from 27 s (bands at 7 k-points) to 2.0 min (bands at 40 k-points) on 16 vCPUs (Intel Xeon), summing to 4.4 min.", "Gaussian-process model of a hybrid's correction to the bands, 4 runs: 1 s each on 4 vCPUs (Intel Xeon), summing to 4 s.", "HSE06+SOC single point with band energies, 5 runs (53 atoms, 12 k-points, light settings): from 3.3 min (bands at 6 k-points) to 7.4 min (bands at 9 k-points) on 32 vCPUs (Intel Xeon), summing to 25 min.", "r²SCAN+SOC single point with band energies, 4 runs (53 atoms, 18 k-points): from 2.5 min (bands at 71 k-points) to 3.5 min (bands at 72 k-points) on 16 vCPUs (Intel Xeon), summing to 12 min.", "BoltzTraP2, band interpolation and Boltzmann transport, 3 runs (53 atoms, 11 bands): from 19 s (162 irreducible k-points) to 23 s (322 irreducible k-points) on 4 vCPUs (AMD EPYC), summing to 65 s.", "BoltzTraP2, band interpolation and search for valleys (53 atoms, 11 bands, 42 irreducible k-points): 2 s on 4 vCPUs (AMD EPYC).", "Together these used 18 vCPU-hours."]}}